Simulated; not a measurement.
{"formula": "ZrIrBi", "space_group": "F-43m", "property": "refractive index and optical absorption", "method": {"name": "r²SCAN by independent particles, moved to HSE06's gap, without excitons, local fields, phonons or spin–orbit coupling", "program": "dft", "known_error": "In our tests on 54 crystals with direct gaps over 1.2 eV, it missed the refractive index measured below the gap by 3% on average, while Abbe numbers were about a quarter too high, and absorption near the edge was often only half the measured."}, "notes": ["The onsets share the error of HSE06's gap. In our tests on nine compounds of Pd, Pt or Ir without moments, none an oxide, fluoride or chloride, HSE06 missed the measured gap by 0.3 eV on average, either way.", "The remaining notes are on the crystal's structure and ground state.", "The ground state's two gaps alone don't show whether spin–orbit coupling has inverted the bands.", "Without spin–orbit coupling, the gap in r²SCAN of a compound of Pb, Bi or Po can be far wider than the real one, as it is in PbTe and Bi₂Te₃.", "With spin–orbit coupling a gap in r²SCAN is usually too narrow, unless the bands are inverted, so it needn't be nearer the real one than the gap without."], "caution": "Some of these results are doubtful; see the notes after them.", "structure": {"cell": {"a": 6.443}, "sites": [["Zr", "4a", 0, 0, 0], ["Ir", "4c", 0.25, 0.25, 0.25], ["Bi", "4b", 0.5, 0.5, 0.5]], "relaxed_in": "r²SCAN", "starting_structure": "a calculated one, made by putting other elements into a structure from the Materials Project or the Crystallography Open Database and relaxing it with the learned potential PET-OMat"}, "values": {"refractive_index_at_long_wavelengths": 4.07, "electronic_permittivity": 16.6, "refractive_index_at_589_nm": 4.78, "abbe_number": null, "onset_of_direct_absorption_at_1_per_μm_eV": 0.96, "onset_above_band_gap_eV": 0.05, "onset_of_direct_absorption_at_10_per_μm_eV": 2.02, "direct_absorption_at_589_nm_per_μm": 11, "efficiency_of_an_ideal_solar_cell_0.5_μm_thick_by_direct_absorption_percent": 28.1}, "ground_state": {"method": "r²SCAN", "program": "dft", "energy_above_hull_meV_per_atom": 0, "magnetic_order": "none"}, "notes_on_the_results": {"notes": ["Every transition is moved up by 0.36 eV, which makes the least direct gap 0.91 eV, as in HSE06. That is also its band gap.", "The transition across r²SCAN's least direct gap, at Γ, is allowed: its Kane energy 2|p|²/m is 6.06 eV, as a mean over polarisations. That is summed over the 3 transitions within about 0.03 eV of the lowest.", "Up to 8 eV, the mean ε₂, smoothed, has peaks of 35 at 3.4 eV, 20 at 4.8 eV and 18 at 6.1 eV.", "Light of 589 nm lies above the direct gap, so the index there is the real part of a complex one, which we haven't tested and which can change fast with the wavelength. The index rises by 0.6772 from 656 to 486 nm, for an Abbe number of 5.6, which doesn't count, since the crystal absorbs at or near those wavelengths.", "Sunlight (AM1.5G) offers 52.1 mA/cm² above the band gap of 0.91 eV, of which a film 500 nm thick on a mirror, with no reflection at its front, absorbs 49.0. With only the radiative loss of a perfect absorber with that gap, a film's efficiency would be 28.1%.", "Spin–orbit coupling, which is left out, narrows the least direct gap by 0.14 eV, and may move the onsets by as much.", "Spin–orbit coupling may invert these bands, which would make this spectrum's edge false."]}, "run_times": {"this_property": ["HSE06 single point (3 atoms, 6×6×6 k-mesh): 4 s on 16 vCPUs (AMD EPYC 9R45).", "r²SCAN single point with independent-particle optics, 2 runs (3 atoms, 8×8×8 k-mesh): 6 s (1 k-point for the optics, 16 empty bands) and 13 s (24 empty bands) on 4 vCPUs (AMD EPYC).", "Together these used 2.3 vCPU-minutes."]}}